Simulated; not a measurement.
{"formula": "Tl3AgMn2Se6", "space_group": "C2/m", "property": "plasma frequency and Fermi velocity", "method": {"name": "r²SCAN", "program": "The DFT code and BoltzTraP2 26.3.1", "known_error": "In our tests on 28 metals, its plasma frequencies missed the measured ones by 13% in the median and were mostly too high, most of all in the magnets Fe and FeSn, at 1.7 and 2.6 times the measured."}, "notes": ["BoltzTraP2 interpolated the bands from 1488 irreducible k-points. The sums over the Fermi surface are at 300 K, without spin–orbit coupling. The plasma frequency is Drude's, unscreened. All electrons are taken to have one mean free path λ, which isn't calculated. Correlations that make electrons heavier are left out.", "These are the figures of the magnetic order that is given, and can change much with that order.", "The remaining notes are on the crystal's structure and ground state.", "Without a U, r²SCAN can turn an insulating sulfide or selenide with moments into a metal, as r²SCAN did GaV₄S₈ in our tests, though most such metals had no gap in HSE06 either.", "r²SCAN can give a metal moments that are too large, or that the real one lacks, and can choose the wrong order."], "structure": {"cell": {"a": 6.786, "b": 11.792, "c": 7.531, "beta": 107.3}, "sites": [["Tl", "2a", 0, 0, 0], ["Tl", "4g", 0, 0.3415, 0], ["Ag", "2d", 0, 0.5, 0.5], ["Mn", "4h", 0, 0.1685, 0.5], ["Se", "4i", 0.2064, 0, 0.6813], ["Se", "8j", 0.2443, 0.3204, 0.6964]], "relaxed_in": "r²SCAN", "starting_structure": "a calculated one from the Alexandria database"}, "values": {"plasma_frequency_eV": 2.92, "rms_fermi_velocity_1e5_m_per_s": 4.23, "resistivity_times_mean_free_path_1e-16_ohm_m2": 26.5, "lowest_plasma_frequency_eV": 2.55, "highest_plasma_frequency_eV": 3.41, "resistivity_times_mean_free_path_along_best_axis_1e-16_ohm_m2": 20.3, "resistivity_times_mean_free_path_along_worst_axis_1e-16_ohm_m2": 33.3, "spin_polarisation_of_current_percent": 62}, "ground_state": {"method": "r²SCAN", "program": "dft", "energy_above_hull_meV_per_atom": 40, "magnetic_order": "ferromagnetic"}, "notes_on_the_results": {"notes": ["The plasma frequency is 3.41 eV at 9° from c, 2.71 at 9° from the normal to the bc plane and 2.55 along b, with a root mean square of 2.92.", "The resistivity times λ is 20.3 × 10⁻¹⁶ Ω m² at 13° from c, 29.5 at 13° from the normal to the bc plane and 33.3 along b, with a harmonic mean of 26.5.", "The mean plasma frequency is 2.62 eV for the majority spin and 1.27 eV for the minority spin, which add in squares. In these sums the two spins have 0.30 and 0.14 states per eV and atom, with root-mean-square velocities of 4.58 and 3.31 × 10⁵ m/s. With one relaxation time, the current's spin polarisation is 62%, in favour of the majority spin."]}, "run_times": {"this_property": ["r²SCAN single point with band energies, 10 runs (12 atoms, 360 k-points, spin-polarised): from 32 s (bands at 291 k-points) to 2.3 min (bands at 320 k-points) on 16 vCPUs, summing to 13 min.", "BoltzTraP2, band interpolation and Boltzmann transport, 4 runs (12 atoms): from 3 s (10 bands, 227 irreducible k-points) to 11 s (11 bands, 1,488 irreducible k-points) on 4 vCPUs (AMD EPYC), summing to 26 s.", "Together these used 3.5 vCPU-hours."]}}